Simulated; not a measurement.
{"formula": "K6InO4", "space_group": "P6_3mc", "property": "plasma frequency and Fermi velocity", "method": {"name": "r²SCAN", "program": "The DFT code and BoltzTraP2 26.3.1", "known_error": "In our tests on 28 metals, its plasma frequencies missed the measured ones by 13% in the median and were mostly too high, most of all in the magnets Fe and FeSn, at 1.7 and 2.6 times the measured."}, "notes": ["BoltzTraP2 interpolated the bands from 1785 irreducible k-points. The sums over the Fermi surface are at 300 K, without spin–orbit coupling. The plasma frequency is Drude's, unscreened. All electrons are taken to have one mean free path λ, which isn't calculated. Correlations that make electrons heavier are left out."], "caution": "Some of these results are doubtful; see the notes after them.", "values": {"plasma_frequency_eV": 1.35, "rms_fermi_velocity_1e5_m_per_s": 4.42, "resistivity_times_mean_free_path_1e-16_ohm_m2": 126, "lowest_plasma_frequency_eV": 0.5, "highest_plasma_frequency_eV": 2.23, "resistivity_times_mean_free_path_along_best_axis_1e-16_ohm_m2": 48.0, "resistivity_times_mean_free_path_along_worst_axis_1e-16_ohm_m2": 660}, "structure": {"cell": {"a": 9.08, "c": 6.563}, "sites": [["K", "6c", 0.1387, 0.8613, 0], ["K", "6c", 0.4604, 0.5396, 0.3306], ["In", "2b", "1/3", "2/3", 0.7359], ["O", "2b", "1/3", "2/3", 0.0555], ["O", "6c", 0.2081, 0.7919, 0.6221]], "relaxed_in": "r²SCAN", "starting_structure": "a calculated one from the Alexandria database"}, "ground_state": {"method": "r²SCAN", "program": "dft", "energy_above_hull_meV_per_atom": 63, "magnetic_order": "none"}, "notes_on_the_results": {"notes": ["The plasma frequency is 0.50 eV in the ab plane and 2.23 along c, with a root mean square of 1.35. On their own k-mesh, these sums have 0.076 states per eV and atom at the Fermi level.", "The resistivity times λ is 660 × 10⁻¹⁶ Ω m² in the ab plane and 48.0 along c, with a harmonic mean of 126.", "Its free electrons move almost only along one direction. Such a metal often opens a gap by a Peierls distortion, which needs a larger cell or less symmetry than the relaxation allows.", "The remaining notes are on the crystal's structure and ground state.", "The ground state's Fermi level lies about 1.4 eV above a gap of about 2.2 eV, with 2 electrons between them for every 22 atoms."]}, "run_times": {"this_property": ["r²SCAN single point with band energies, 12 runs (22 atoms, 150 k-points): from 12 s (bands at 20 k-points) to 3.3 min (bands at 893 k-points) on 16 vCPUs, summing to 12 min.", "BoltzTraP2, band interpolation and Boltzmann transport, 6 runs (22 atoms): from 2 s (2 bands, 20 irreducible k-points) to 23 s (3 bands, 1,785 irreducible k-points) on 4 vCPUs, summing to 37 s.", "Together these used 3.2 vCPU-hours."]}}